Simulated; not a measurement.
{"formula": "Y2Pd4CuGa3", "space_group": "P-4m2", "property": "Bader charges", "method": {"name": "r²SCAN, with Bader's analysis of the density", "program": "our DFT code", "known_error": "In our tests on over 100 crystals, our DFT code's and VASP's mean charges of an element differed by 0.01 e in the median, and by about 0.3 e at most, in perchlorates, where our DFT code's match a calculation with all the electrons."}, "notes": ["Sites are numbered by element in the order of the structure's list, and are given only where an element's atoms differ by 0.05 e or more.", "A Bader charge is not an oxidation state: in a salt it's usually smaller, and in an alloy it also counts how the atoms share the space.", "Our own script averages the atoms' charges, and gives any maximum of the density on a bond between two like atoms of a non-metal or metalloid to those atoms.", "Electrons between the atoms, as in an electride, count as an atom's unless the density has a maximum there."], "values": {"mean_charges_e": {"Y": 1.79, "Pd": -0.96, "Cu": -0.11, "Ga": 0.12}, "charges_of_unlike_sites_e": {"Pd1": -0.68, "Pd2": -0.69, "Pd3": -1.23, "Ga1": 0.16, "Ga2": 0.09}, "mean_basin_volumes_Å3": {"Y": 15.8, "Pd": 21.2, "Cu": 14.7, "Ga": 16.0}}, "structure": {"cell": {"a": 4.025, "c": 11.067}, "sites": [["Y", "2g", 0, 0.5, 0.2618], ["Pd", "1a", 0, 0, 0], ["Pd", "1b", 0.5, 0.5, 0], ["Pd", "2g", 0, 0.5, 0.6427], ["Cu", "1c", 0.5, 0.5, 0.5], ["Ga", "1d", 0, 0, 0.5], ["Ga", "2g", 0, 0.5, 0.8654]], "relaxed_in": "r²SCAN", "starting_structure": "a calculated one from the Alexandria database"}, "ground_state": {"method": "r²SCAN", "program": "our DFT code", "energy_above_hull_meV_per_atom": 41, "magnetic_order": "none"}, "run_times": {"this_property": ["Our DFT code, r²SCAN single point with Bader charges (10 atoms, 486 k-points): 52 s on 4 vCPUs (AMD EPYC)."]}}